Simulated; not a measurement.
{"property": "adsorption energy", "adsorbate": "Ta(NtBu)(NEt2)3", "adsorbate_name": "(tert-butylimido)tris(diethylamido)tantalum", "adsorbate_formula": "C16H39N4Ta", "surface": "bare monoclinic ZrO₂(-111)", "series": ["Adsorption of compounds of Ta on bare monoclinic ZrO₂(-111), changing the ligands", "Adsorption of Ta(NtBu)(NEt2)3 on bare oxides, changing the oxide", "Adsorption of Ta(NtBu)(NEt2)3 on monoclinic ZrO₂(-111), changing how the surface is ended"], "definition": "The energy of the slab with one adsorbate, less those of the relaxed clean slab and the free adsorbate, so that a negative one means binding. It has no zero-point, thermal or spin–orbit term.", "method": "Plane-wave PAW DFT, with a dipole correction and Gaussian smearing of 0.01 eV, extrapolated to none. r²SCAN+rVV10 relaxed the slabs at a cutoff of 570 eV with the Γ point. rev-vdW-DF2, RPBE-D3, HSE06-D3 and ωB97M-V are self-consistent single points on those structures, at 510 eV (570 for ωB97M-V). D3 is the dftd3 library's, with zero damping for RPBE and Becke–Johnson damping for HSE06. The free adsorbate is in a box, at Γ, relaxed from a conformer that the learned potential OrbMol chose. The DFT code's cutoffs are the middle of a smooth edge, and its single points have its search for lower electronic states. The slab's runs have no spin, and that with the adsorbate was tested for a magnetic state.", "slab": "The slab was cut from the bulk crystal, with 3 trilayers, of which the lowest is held. Its back is bare and relaxed. Its pattern was then repeated in a wider cell. Its cell has 96 O and 48 Zr, and one adsorbate on one side, which is 0.56 per nm².", "search": "The learned potential PET-MAD with D3 and another learned potential proposed poses from 240 starts and 48 further moves. DFT took a few steps in 11 trials, and went on to relax 4. The search was for the whole molecule, and didn't look for its reactions, whose products may lie much lower. Starts were put in contact, so a barrier may lie between the gas and a structure here.", "known_errors": "Against 25 measured energies of small molecules on bare MgO, TiO₂ and ZnO, r²SCAN+rVV10 passed our check. It missed them by 0.12 eV on average (20% of their mean), always binding too strongly, and changes between like cases by 0.08 eV (23%). The other methods' errors in the energies were 9% in rev-vdW-DF2, 17% in RPBE-D3, 24% in HSE06-D3 and 19% in ωB97M-V. None of those adsorbates had Ta, so this case counts as unchecked. In 76 adsorptions of molecules on silicon and, less often, its oxide and nitride, mostly weak ones, the mean differences from our values corrected to CCSD(T) were 8% (0.05 eV) for r²SCAN+rVV10, 10% for rev-vdW-DF2, 12% for ωB97M-V, 15% for RPBE-D3 and 17% for HSE06-D3. In 70 random cases, two searches that were at least as thorough as this one differed by over 0.05 eV in five (by up to 1.2 eV, or about 50%), and in a sixth only one of them found a minimum with the molecule whole. So a lower structure is missed in a few per cent or more. In 25 cases, 1.3 to 2 times the area moved the energy by 0.02 eV on average (1%), and 0.19 at most. In 27 cases on nine crystalline faces, a slab half as thick again moved it by 0.01 eV on average (1%) and 0.08 at most, but on rutile TiO₂(110) the thickness moved it by up to 0.3 eV (12%).", "adsorption_energy_eV": {"r²SCAN+rVV10": -2.9, "rev-vdW-DF2": -2.24, "RPBE-D3": -2.29, "HSE06-D3": -3.29, "ωB97M-V": -3.31}, "agreement": "The 5 functionals agree on the sign. They span 1.07 eV, or 37% of r²SCAN+rVV10's value.", "lower_product_from_another_start": {"about": "So in r²SCAN+rVV10 the whole adsorbate is at best metastable. The barrier to this wasn't calculated and may be high, and other products may lie lower.", "binding": "It is split into C12H29N3Ta (bonded to the surface's O and Zr) and C4H10N (bonded to the surface's Zr). Within the adsorbate 1 Ta–N bond opened.", "energy_from_the_same_zero_eV": {"r²SCAN+rVV10": -2.96, "rev-vdW-DF2": -2.38, "RPBE-D3": -2.43, "HSE06-D3": -3.37, "ωB97M-V": -3.19}}, "log10_of_the_desorption_rate_per_s": {"about": "Only an estimate, which takes the binding energy for the barrier. Its prefactor of 1e16 per second is assumed, and could be off by two or three powers of ten. Each 0.1 eV of error in the energy is about another, and r²SCAN+rVV10 mostly binds too strongly, so the true rate is probably higher, and may lie outside the range. A reaction may come first.", "150 °C": {"r²SCAN+rVV10": -19, "range_over_the_functionals": [-23, -11]}, "300 °C": {"r²SCAN+rVV10": -10, "range_over_the_functionals": [-13, -4]}}, "in_r²SCAN+rVV10": {"geometry": {"about": "A bond here is a distance within 0.4 Å of the sum of two covalent radii, or 0.3 Å with H.", "binding": "2 of its N are each bonded to 1 Zr of the surface; its Ta is bonded to 2 O of the surface.", "bonds_to_the_surface": {"adsorbate N (which had bonds to 2 C and 1 Ta) to surface Zr (which had bonds to 6 O)": {"ang": [2.33, 2.42], "bond_index_ICOBI": [0.45, 0.42]}, "adsorbate Ta (which had bonds to 4 N) to surface O (which had bonds to 3 Zr)": {"ang": [2.24], "bond_index_ICOBI": [0.38]}, "adsorbate Ta (which had bonds to 4 N) to surface O (which had bonds to 2 Zr)": {"ang": [2.37], "bond_index_ICOBI": [0.27]}}, "height_of_its_lowest_N_over_the_outermost_O_ang": 1.18, "its_most_changed_bonds_free_and_adsorbed_ang": {"Ta–N": [[1.984, 2.247], [2.0, 2.216], [1.782, 1.792], [2.015, 2.017]], "C–N": [[1.457, 1.486], [1.46, 1.483], [1.461, 1.484], [1.434, 1.451]], "C–H": [[1.1, 1.086], [1.09, 1.082], [1.099, 1.091], [1.091, 1.098]]}, "largest_move_in_the_slab_but_for_H_ang": {"O": 0.34}, "shortest_distance_to_its_periodic_images_ang": 4.78}, "parts_of_the_energy_eV": {"straining_the_slab": 1.32, "straining_the_adsorbate": 3.08, "between_its_periodic_images_without_the_slab": -0.02, "joining_the_two_in_those_shapes": -7.28}, "rVV10's_term_within_the_whole_eV": -1.5, "bader_charges_e": {"net_on_the_adsorbate's_atoms": 0.08, "at_its_closest_bonds_before_and_after": {"surface O (which had bonds to 3 Zr)": [-1.36, -1.39], "adsorbate N (which had bonds to 2 C and 1 Ta)": [-1.25, -1.25], "surface Zr (which had bonds to 6 O)": [2.65, 2.65], "adsorbate Ta (which had bonds to 4 N)": [2.5, 2.6]}}, "dipole_of_the_free_adsorbate_debye": 1.63, "shift_of_the_vacuum_level_on_adsorption_eV": -0.54, "other_relaxed_structures": [{"binding": "2 of its N are each bonded to 1 Zr of the surface; its Ta is bonded to 2 O of the surface; 1 of its H is bonded to 1 Zr of the surface.", "closest_bonds": ["adsorbate N (which had bonds to 2 C and 1 Ta) to surface Zr (which had bonds to 6 O), 2.33 Å", "adsorbate Ta (which had bonds to 4 N) to surface O (which had bonds to 2 Zr), 2.26 Å"], "energy_from_the_same_zero_eV": -2.8}, {"binding": "Its Ta is bonded to 1 O of the surface; 2 of its N are each bonded to 1 Zr of the surface; 1 of its C is bonded to 1 Zr of the surface.", "closest_bonds": ["adsorbate Ta (which had bonds to 4 N) to surface O (which had bonds to 2 Zr), 2.15 Å", "adsorbate N (which had bonds to 2 C and 1 Ta) to surface Zr (which had bonds to 6 O), 2.45 Å"], "energy_from_the_same_zero_eV": -2.47}], "structure": {"about": "In Å, from the slab's nearest atom, with z along the outward normal.", "cell_ang": [[14.652, 0.0, 0.0], [-6.001, 12.108, 0.0], [0.0, 0.0, 33.0]], "adsorbate": ["Ta -1.18 -3.82 2.31", "C -5.03 -4.04 3.57", "C -3.93 -2.99 3.81", "C -4.43 -1.67 3.19", "C -3.78 -2.81 5.33", "N -2.67 -3.39 3.21", "H -5.19 -4.21 2.51", "H -5.97 -3.67 3.99", "H -4.79 -4.98 4.07", "H -5.41 -1.42 3.60", "H -4.56 -1.79 2.11", "H -3.75 -0.85 3.39", "H -3.02 -2.07 5.58", "H -3.50 -3.76 5.80", "H -4.73 -2.49 5.75", "C -2.69 -6.55 4.12", "C -2.91 -6.44 2.61", "N -1.77 -5.93 1.81", "C -0.63 -6.86 2.03", "C -0.91 -8.37 2.10", "H -2.59 -5.57 4.56", "H -1.80 -7.13 4.38", "H -3.55 -7.05 4.57", "H -3.76 -5.80 2.43", "H -3.19 -7.44 2.23", "H -0.14 -6.60 2.97", "H 0.15 -6.64 1.28", "H -1.49 -8.81 1.28", "H -1.50 -8.62 2.98", "H 0.04 -8.89 2.19", "C 1.77 -0.31 2.56", "C 1.06 -1.66 2.69", "N -0.28 -1.81 2.07", "C -1.16 -0.70 2.47", "C -1.25 -0.48 3.97", "H 2.47 -0.18 3.39", "H 1.09 0.54 2.58", "H 2.39 -0.26 1.66", "H 0.96 -1.88 3.76", "H 1.70 -2.45 2.29", "H -0.84 0.24 2.01", "H -2.16 -0.91 2.07", "H -0.31 -0.09 4.37", "H -2.03 0.26 4.19", "H -1.49 -1.40 4.49", "C 0.50 -3.29 6.10", "C -0.33 -4.25 5.26", "N 0.03 -4.33 3.84", "C 1.43 -4.75 3.66", "C 1.88 -5.97 4.46", "H 0.16 -3.33 7.14", "H 0.39 -2.26 5.75", "H 1.56 -3.54 6.09", "H -1.38 -3.95 5.31", "H -0.28 -5.25 5.71", "H 1.59 -4.93 2.59", "H 2.10 -3.92 3.92", "H 2.89 -6.25 4.14", "H 1.92 -5.77 5.53", "H 1.23 -6.83 4.31"], "nearest_atoms_of_the_slab": ["O 0.00 0.00 0.00", "O -2.03 -3.32 0.30", "O -0.57 -5.97 -0.82", "O 0.56 -4.02 0.72", "O -6.49 -3.86 0.61", "Zr -0.01 -2.18 -0.22", "O -2.44 -7.63 -0.51", "O -3.48 -9.91 0.61", "O 1.95 -1.57 -0.31", "O -4.45 -6.22 0.16", "Zr -2.57 -5.51 -0.43", "O 1.02 -9.43 -0.01", "Zr -0.46 -8.10 -0.85", "Zr 1.81 0.69 -0.57", "O -5.37 -1.52 -0.29", "O 3.82 0.07 -0.49", "O -2.15 2.20 0.59", "Zr 1.31 -5.12 -0.83", "O -1.11 -10.05 -1.34", "Zr -4.39 -8.39 -0.31", "O 2.91 -6.13 0.19", "Zr -1.64 0.96 -0.86", "Zr -3.46 -2.05 -0.76", "O -3.52 0.10 -0.58", "O 1.41 -7.34 -1.53", "O 2.26 2.73 0.08", "Zr 3.89 -2.05 -0.83", "Zr -2.95 -11.19 -0.82"]}}, "orbital_levels_from_the_vacuum_eV": {"about": "A thin slab's edges differ from a thick crystal's, and may be those of either face. An empty level within 1.2 eV of the vacuum is left out.", "r²SCAN+rVV10": {"clean_slab_over_the_whole_zone": {"highest_filled": -6.85, "lowest_empty": -2.73}, "free_adsorbate": {"highest_filled": -4.75}, "with_the_adsorbate_on_the_mesh": {"highest_filled": -5.09, "lowest_empty": -2.23, "shares_of_those_on_the_adsorbate": [0.93, 0.01]}}, "HSE06": {"clean_slab_over_the_whole_zone": {"highest_filled": -7.54, "lowest_empty": -2.34}, "free_adsorbate": {"highest_filled": -5.36}, "with_the_adsorbate_on_the_mesh": {"highest_filled": -5.68, "lowest_empty": -1.89, "shares_of_those_on_the_adsorbate": [0.94, 0.01]}}}, "runs_below": "They are those on the slab with its adsorbate, and any that ran out of memory. The references' had like inputs, and are left out with their warnings. The first steps were stopped after six on purpose, which the DFT code can call a failure.", "run_times": ["relaxations with a learned potential, and not DFT (204 atoms): 48 s on one shared H100.", "search for poses with the learned potential PET-MAD-S 1.6.0 and D3 (204 atoms): 2,837 s on 16 vCPUs (AMD EPYC).", "r²SCAN+rVV10 first steps from several poses in the DFT code, 4 runs (204 atoms): 182 to 1,698 s each on 8 vCPUs (AMD EPYC, Intel Xeon).", "r²SCAN+rVV10 relaxation, 4 runs (204 atoms): 246 to 599 s each on 8 vCPUs (AMD EPYC).", "r²SCAN+rVV10 single point, 4 runs (204 atoms): 258 to 922 s each on 16 vCPUs (AMD EPYC, Intel Xeon).", "run in the DFT code that needed more memory: 387 s on 8 vCPUs (AMD EPYC).", "rev-vdW-DF2 and RPBE single points, 2 runs (204 atoms): 94 to 134 s each on 8 vCPUs (AMD EPYC).", "HSE06 single point, 2 runs (204 atoms): 21 s each on one H200.", "ωB97M-V single point, 2 runs (204 atoms): 47 to 48 s each on one H200."]}